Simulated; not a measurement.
{"formula": "Hf2CrB2", "space_group": "P4/mbm", "property": "Bader charges", "method": {"name": "r²SCAN, with Bader's analysis of the density", "program": "our DFT code", "known_error": "In our tests on over 100 crystals, our DFT code's and VASP's mean charges of an element differed by 0.01 e in the median, and by about 0.3 e at most, in perchlorates, where our DFT code's match a calculation with all the electrons."}, "notes": ["A Bader charge is not an oxidation state: in a salt it's usually smaller, and in an alloy it also counts how the atoms share the space.", "Our own script averages the atoms' charges, and gives any maximum of the density on a bond between two like atoms of a non-metal or metalloid to those atoms.", "Electrons between the atoms, as in an electride, count as an atom's unless the density has a maximum there.", "The values leave out spin–orbit coupling.", "The remaining notes are on the crystal's structure and ground state.", "r²SCAN puts the magnetic metals Cr, Fe and Co too low in energy beside many of their compounds, so one that has been made can seem unstable, most of all where that element is among its competing phases.", "r²SCAN can give a metal moments that are too large, or that the real one lacks, and can choose the wrong order."], "structure": {"cell": {"a": 6.138, "c": 3.384}, "sites": [["Hf", "4g", 0.1813, 0.6813, 0], ["Cr", "2b", 0, 0, 0.5], ["B", "4h", 0.3929, 0.8929, 0.5]], "relaxed_in": "r²SCAN", "starting_structure": "a calculated one from the Alexandria database"}, "values": {"mean_charges_e": {"Hf": 1.54, "Cr": 0.03, "B": -1.56}, "mean_basin_volumes_Å3": {"Hf": 12.6, "Cr": 13.7, "B": 12.5}}, "ground_state": {"method": "r²SCAN", "program": "our DFT code", "energy_above_hull_meV_per_atom": 49, "magnetic_order": "antiferromagnetic"}, "run_times": {"this_property": ["Our DFT code, r²SCAN single point with Bader charges (20 atoms, 320 k-points, spin-polarised): 36 s on 16 vCPUs (Intel Xeon)."]}}